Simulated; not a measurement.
{"material": "amorphous C₇₈H₂₂ at 2.332 g/cm³", "family": "covalent amorphous films", "design": {"base": "C", "second": "H", "second_percent": 22, "third": null, "third_percent": 0, "fourth": null, "fourth_percent": 0, "packing": 78}, "nominal_atomic_percent": {"C": 78.0, "H": 22.0}, "method": "Learned potentials (NEPs) cooled 6 melts of about 118 atoms (starting temperature 4000 K) at 35 to 560 K/ps, at the design's density. Of several coolings of each, the amorphous one of lowest energy was annealed by the learned potential PET-MAD. The amorphous ones were 6 from NEP89. r²SCAN+rVV10 then relaxed each glass's atoms at 0 K. Springs hindered gas molecules from forming while it was hot, and where there is Si they also hinder any O from bonding to C or H. The density is an input. So fast a quench leaves far more dangling bonds than a real film has, and the composition may really crystallise or unmix. VASP then calculated the cells in r²SCAN+rVV10 at one k-point, without spin. A cell counts as relaxed if no force is over 0.15 eV/Å. A learned potential proposes how the ions follow a strain or a field, and directions in which it slides are pinned. That can leave one cell's modulus a fifth too high. The moduli are Voigt's averages, an upper bound. Neighbours are counted within 0.4 Å of the sum of their covalent radii but not across four-membered rings, and their means are over the atoms other than hydrogen. The mean bond length averages each kind of bond's median, and leaves out bonds to hydrogen. The formation energy is from the elements' crystals and molecules, whose runs had their own cutoff and k-meshes, with no correction. The electrons' responses are plain r²SCAN's. The spectrum is of independent electrons on a finer mesh, with the empty bands raised by HSE06's shift. The index is at 633 nm, from ε∞ in a finite field, with that spectrum's dispersion. A defect's absorption can pull a cell's index below √ε∞.", "check_against_measurements": {"summary": "Against measurements on deposited films, at their measured densities, this method's mean error, and its root-mean-square error in a change, were: Young's modulus 15% high and 31% (9 cases, and 4 with no value); index 31% high and 76% (10 cases, and 7 with no value); dielectric constant κ 4% low and 23% (13 cases, and 1 with no value). Over amorphous materials of all sorts, they were 1% high and 2% for 50 bond lengths, and 1% high and 13% for 53 coordination numbers. The index did no better than predicting no change. No formation energy or thermal conductivity was compared.", "properties": {"Young's modulus": {"bar": "missed, with an error in a change of 31%, against a bar of 22% and 143% for predicting no change", "least_change_taken_as_resolved": "37%"}, "dielectric constant κ": {"bar": "missed, with an error in a change of 23%, against a bar of 15% and 40% for predicting no change", "least_change_taken_as_resolved": "27%"}, "mean bond length": {"bar": "missed, with an error in a change of 2.7% among films, against a bar of 2% and 22% for predicting no change", "least_change_taken_as_resolved": "4%"}, "mean coordination number": {"bar": "missed, with an error in a change of 13% (15% among films), against a bar of 10% and 69% for predicting no change", "least_change_taken_as_resolved": "17%"}}, "failed": {"refractive index": "an error in a change of 76%, against a bar of 3.5% and 18% for predicting no change"}}, "density_g_per_cm3": {"mean": 2.332, "standard_error": 0.0, "cells": 6}, "youngs_modulus_gpa": {"mean": 295.61, "standard_error": 7.86, "cells": 6}, "mean_coordination": {"mean": 3.349, "standard_error": 0.033, "cells": 6}, "mean_bond_length_angstrom": {"mean": 1.477, "standard_error": 0.008, "cells": 6}, "formation_energy_ev_per_atom": {"mean": 0.385, "standard_error": 0.012, "cells": 6}, "pressure_gpa": {"mean": 8.515, "standard_error": 1.145, "cells": 6}, "reuss_lower_bound_on_youngs_modulus_gpa": 257.425, "neighbours": {"C": {"C": {"number": 3.067, "median_distance_angstrom": 1.477}, "H": {"number": 0.282, "median_distance_angstrom": 1.087}}, "H": {"C": {"number": 1.0, "median_distance_angstrom": 1.087}}}, "notes_on_the_results": {"remarks": ["Cell 1 gave no response to a field. Its gap in r²SCAN is under 0.25 eV, which is too narrow for a finite field.", "Cell 2 gave no response to a field. Its gap in r²SCAN is under 0.25 eV, which is too narrow for a finite field.", "Cell 3 gave no response to a field. Its ε∞ was very uneven or far too large, as a level in the gap can make it, and is left out.", "Cell 4 gave no response to a field. Its gap in r²SCAN is under 0.25 eV, which is too narrow for a finite field.", "HSE06's highest filled and lowest empty levels at Γ, which may be a defect's, lie 0.64, 0.42, 0.47, 0.42 eV apart in the cells. It puts the six levels on each side of the gap 0.56 eV further apart, on average, than r²SCAN does."]}, "run_times": ["melt and quenches on learned NEPs in LAMMPS, and an anneal on PET-MAD-S 1.6, 6 runs (118 to 119 atoms): 5,375 to 9,126 s each on 4 vCPUs (AMD EPYC).", "r²SCAN+rVV10 relaxation in VASP, 6 runs (118 to 119 atoms): 313 to 857 s each on 16 vCPUs (AMD EPYC, Intel Xeon).", "r²SCAN response to a field in VASP, with no result, 3 runs: 32 to 54 s each on 16 vCPUs (AMD EPYC, Intel Xeon).", "r²SCAN+rVV10 elastic constants in VASP, 6 runs (118 to 119 atoms): 567 to 953 s each on 16 vCPUs (AMD EPYC, Intel Xeon).", "HSE06 levels in VASP, 4 runs (118 atoms): 67 to 139 s each on 16 vCPUs (AMD EPYC).", "r²SCAN optical spectrum in VASP, 4 runs (118 atoms): 295 to 368 s each on 16 vCPUs (AMD EPYC).", "r²SCAN response to a field in VASP (118 atoms): 1,453 s on 16 vCPUs (AMD EPYC).", "r²SCAN+rVV10 force constants in VASP (118 atoms): 593 s on 16 vCPUs (AMD EPYC)."]}